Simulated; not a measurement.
{"formula": "Fe2Co3Pt", "space_group": "P-1", "property": "orbital make-up of the electronic states", "method": {"name": "r²SCAN, with Löwdin's projections of the states", "program": "our DFT code", "known_error": "In our tests on 61 crystals, our DFT code and VASP agreed within 0.05 eV on a centre and 1 point on a share nine times in ten, but another choice of orbitals often changes a share by 10 to 60% of itself, and typically moves a centre by 0.1 eV, or by 0.3 for an early metal's d and 0.7 for a metal's p."}, "notes": ["Our DFT code projects the states on free atoms' orbitals, made orthogonal by Löwdin's method, and our own script averages over energy, so counts and shares are approximate.", "A shell's centre is the mean energy of the middle 80% of its filled states, over all its element's atoms, and its marks are the means around their 10% and 90% points. Its count includes its share of the bonds, so a formally empty shell has one too.", "Energies are from the Fermi level, and states are counted down to −12 eV. A shell may have gaps between its marks, so its centre is a mean and needn't be a level. Weight in a distant band can pull a mark far out, and the centre too.", "Densities of states are of both spins, and are converged to about 5%, except beside narrow peaks and in dips. Those at the Fermi level are averaged over about 0.1 eV, so beside a steep edge they take in its tail.", "The rest of the states lies in shells that aren't named, such as most elements' outer s, or in no orbital, as between the atoms. Most metals' empty p shells aren't projected on, so their neighbours' counts and shares take in part of that weight.", "These states are calculated without spin–orbit coupling, which would split Pt 5d.", "The remaining notes are on the crystal's structure and ground state.", "r²SCAN puts the magnetic metals Cr, Fe and Co too low in energy beside many of their compounds, so one that has been made can seem unstable, most of all where that element is among its competing phases.", "r²SCAN can give a metal moments that are too large, or that the real one lacks, and can choose the wrong order."], "structure": {"cell": {"a": 5.121, "b": 5.141, "c": 5.851, "alpha": 77.1, "beta": 76.1, "gamma": 88.17}, "sites": [["Fe", "2i", 0.0886, 0.0824, 0.1687], ["Fe", "2i", 0.0937, 0.5841, 0.1629], ["Co", "2i", 0.2598, 0.753, 0.5008], ["Co", "2i", 0.4102, 0.4184, 0.8351], ["Co", "2i", 0.413, 0.918, 0.8389], ["Pt", "2i", 0.249, 0.2522, 0.5009]], "relaxed_in": "r²SCAN", "starting_structure": "a calculated one from the Alexandria database"}, "values": {"filled_shells": {"Fe 3d": {"electrons_per_atom": 6.7, "centre_eV": -3.07, "lower_mark_eV": -5.2, "upper_mark_eV": -1.0}, "Co 3d": {"electrons_per_atom": 7.7, "centre_eV": -2.71, "lower_mark_eV": -5.0, "upper_mark_eV": -0.9}, "Pt 5d": {"electrons_per_atom": 9.0, "centre_eV": -4.18, "lower_mark_eV": -6.0, "upper_mark_eV": -1.4}}, "states_at_the_fermi_level_per_eV_per_atom": 0.63, "mean_states_per_eV_per_atom_in_ranges_from_the_fermi_level": {"−1.5 to 0 eV": 1.01, "−0.3 to 0 eV": 0.67, "0 to 0.3 eV": 0.61, "0 to 1.5 eV": 0.91}, "shares_at_the_fermi_level_percent": {"Co 3d": 52, "Fe 3d": 26, "Pt 5d": 6, "the rest": 16}, "states_at_the_fermi_level_per_eV_per_atom_of_its_element": {"Fe 3d": 0.49, "Co 3d": 0.65, "Pt 5d": 0.24}}, "ground_state": {"method": "r²SCAN", "program": "our DFT code", "energy_above_hull_meV_per_atom": 128, "magnetic_order": "ferromagnetic"}, "notes_on_the_results": {"notes": ["Within 1.5 eV of the Fermi level the density of states, per eV and atom and averaged over about 0.1 eV, is highest (1.80) at the lower end of that range. Within 1.5 eV of the Fermi level it is lowest (0.61) at +0.15 eV."]}, "run_times": {"this_property": ["Our DFT code, r²SCAN single point with density of states (12 atoms, 7×7×7 k-mesh, 2,028-point k-mesh for the density of states, spin-polarised): 4.6 min on 16 vCPUs (Intel Xeon)."]}}